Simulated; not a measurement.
{"formula": "Rb5AmO4", "space_group": "Pmmn", "property": "band gap", "method": {"name": "HSE06, without phonons or spin–orbit coupling", "program": "our DFT code", "known_error": "We have no test on such magnets, and in our tests on four magnetic dioxides of actinides HSE06 missed the measured gap by 0.3 eV on average."}, "notes": ["Whether the gap is direct is judged in the zone of the magnetic cell, which is twice as large as the crystal's primitive cell and folds its bands.", "With americium this gap may depend on the code: in our one test, of its diiodide, VASP's was 0.4 eV narrower than our DFT code's.", "Spin–orbit coupling, which is left out, splits a partly filled f shell, and may change this gap markedly.", "The remaining notes are on the crystal's structure and ground state.", "Nearly all the compounds of Am from which the hull is built are copies of like elements' compounds, so a missing competing phase is likelier than usual.", "A partly filled 5f shell has several states in r²SCAN, and a calculation can end in one that is up to 0.1 eV per atom above the lowest, with another gap and another ranking of the magnetic orders. In our tests against measurement, r²SCAN bound trivalent americium too weakly, by about 0.8 eV for each Am atom, and tetravalent by 0.4. So it can make americium divalent where it really isn't.", "The ground state's moments on americium are the spins alone, without the orbital moments that spin–orbit coupling brings. In trivalent americium, the usual kind, the orbital moment cancels the spin, so americium may really have no moment.", "r²SCAN puts the filled 5f levels of americium too high and the empty ones too low, so the real gap may be much wider than r²SCAN's, as it was by 1.5 to 2 eV in our tests of three dioxides.", "r²SCAN+rVV10 can choose the wrong magnetic order, or give one to a crystal that really has none."], "caution": "The crystal's structure or ground state is in some doubt; see the notes after the results.", "values": {"band_gap_eV": 1.81, "gap_type": "direct", "least_direct_gap_eV": 1.81, "band_gap_with_spin_orbit_eV": null}, "structure": {"origin_choice": 2, "cell": {"a": 8.613, "b": 8.971, "c": 6.451}, "sites": [["Rb", "2a", 0.25, 0.25, 0.1583], ["Rb", "8g", 0.016, 0.5617, 0.2568], ["Am", "2b", 0.25, 0.75, 0.7705], ["O", "4e", 0.25, 0.5433, 0.9601], ["O", "4f", 0.5236, 0.25, 0.3812]], "relaxed_in": "r²SCAN+rVV10", "starting_structure": "a guess, made by putting other elements into another crystal's structure, with its cell estimated from like compounds, by learned potentials and a fit to DFT's volumes"}, "ground_state": {"method": "r²SCAN+rVV10", "program": "our DFT code", "energy_above_hull_meV_per_atom": 11, "band_gap_eV": 0.45, "band_gap_with_spin_orbit_eV": 0.33, "magnetic_order": "antiferromagnetic"}, "notes_on_the_results": {"notes": ["HSE06 with spin–orbit coupling isn't set up here for magnets. The change that the coupling makes in r²SCAN+rVV10 would leave a gap of 1.69 eV, but what it does to this partly filled shell there needn't hold in HSE06.", "The remaining notes are on the crystal's structure and ground state.", "The ground state's band edges weren't searched for again with spin–orbit coupling, so its gap with that may be too wide."]}, "run_times": {"this_property": ["Our DFT code, HSE06 single point with band energies, 2 runs (40 atoms, 8 k-points, bands at 4 k-points, spin-polarised): 16 to 29 min each on 32 vCPUs (Intel Xeon).", "Our DFT code, PBEsol+U single point, 2 runs (40 atoms, 4 k-points, spin-polarised): 62 s to 1.9 min each on 4 vCPUs (Intel Xeon).", "Our DFT code, PBEsol+U search for the lowest filling of the orbitals (40 atoms, 4 k-points, spin-polarised, light settings): 4.9 min on 16 vCPUs (Intel Xeon).", "Together these used 25 vCPU-hours."]}}